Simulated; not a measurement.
{"formula": "Cs2Al2Si3O10", "space_group": "Fdd2", "property": "surface energy and band edges", "of": {"face": "(1 0 0)", "termination": "O, with O at 1.38 Å, Si at 1.49 Å and O at 2.16 Å beneath it as cut"}, "method": {"name": "r²SCAN on a slab", "program": "dft"}, "notes": ["The cut isn't flat, but goes round some atoms.", "The cut breaks 25.7 Cs–O (3.18 to 3.80 Å) and 3.2 Al–O (1.75 Å) bonds per nm², for the two new faces together.", "The slab is bare and stoichiometric. A learned potential (PET-OMat) chose its cut and starting positions, from which r²SCAN relaxed it.", "The remaining notes are on the crystal's structure and ground state.", "The gap in r²SCAN is typically 20 to 30% too narrow, by our tests."], "caution": "Some of these results are doubtful; see the notes after them.", "structure": {"cell": {"a": 17.916, "b": 19.001, "c": 6.565}, "sites": [["Cs", "16b", 0.0447, 0.1932, 0], ["Al", "16b", 0.0442, 0.0892, 0.494], ["Si", "8a", 0, 0, 0.8777], ["Si", "16b", 0.0965, 0.4608, 0.7532], ["O", "16b", 0.0455, 0.0564, 0.7432], ["O", "16b", 0.0471, 0.4132, 0.9041], ["O", "16b", 0.0595, 0.4579, 0.5229], ["O", "16b", 0.0702, 0.1781, 0.4876], ["O", "16b", 0.1027, 0.0414, 0.3305]], "relaxed_in": "r²SCAN", "starting_structure": "a calculated one from the Materials Project", "slab": {"atoms": 68, "thickness_A": 17.9, "surface_cell": {"a": 6.56, "b": 10.05, "gamma": 109.1}}}, "values": {"surface_energy_J_per_m2": null, "ionisation_energy_eV": null, "electron_affinity_eV": null}, "ground_state": {"method": "r²SCAN", "program": "dft", "energy_above_hull_meV_per_atom": 13, "magnetic_order": "none"}, "notes_on_the_results": {"notes": ["More than 3.5 Å below the face, neighbouring atoms move 0.6 Å against each other as the slab relaxes, so it may no longer be a piece of this crystal. So its figures are unreliable, and none is given as a value."], "on_the_method": {"known_error": "None applies, since it gives no value."}}, "run_times": {"this_property": ["The learned potential PET-OMat, first guess at the structure, which DFT may not use (34 atoms): 12 s on 4 vCPUs (AMD EPYC).", "The learned potential PET-OMat, screening and relaxations of candidate slabs, 4 runs: from 2.4 min (at most 128 atoms, 1 face) to 18 min (at most 128 atoms, 9 faces) on 16 vCPUs (AMD EPYC), summing to 40 min.", "r²SCAN relaxation in a fixed cell, 5 runs (6 k-points, cell with vacuum): from 35 s (68 atoms, 8 steps) to 3.4 min (68 atoms, 30 steps) on 16 vCPUs (Intel Xeon), summing to 7.4 min.", "r²SCAN single point, 6 runs (cell with vacuum): from 25 s (68 atoms, 4 k-points) to 70 s (102 atoms, 12 k-points) on 16 vCPUs (Intel Xeon), summing to 4.3 min.", "r²SCAN single point, 3 runs (34 atoms): from 32 s (32 k-points) to 64 s (36 k-points) on 4 vCPUs (Intel Xeon), summing to 2.2 min.", "r²SCAN single point with band energies (102 atoms, 12 k-points, bands at 17 k-points, cell with vacuum): 3.7 min on 16 vCPUs (Intel Xeon).", "r²SCAN single point with band energies, 2 runs (34 atoms, bands at 1 k-point): 19 s (12 k-points) and 27 s (24 k-points) on 4 vCPUs (Intel Xeon).", "HSE06 single point with band energies (34 atoms, 12 k-points, bands at 2 k-points): 61 s on 16 vCPUs (Intel Xeon).", "HSE06 single point (68 atoms, 4 k-points, cell with vacuum): 79 s on 16 vCPUs (Intel Xeon).", "Together these used 16 vCPU-hours.", "These runs were for 4 cuts of its faces together."]}}